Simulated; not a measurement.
{"formula": "Sr2FeWO6", "space_group": "P2_1/c", "property": "Bader charges", "method": {"name": "r²SCAN+U (U = 2.5 eV on Fe and 3 eV on W), with Bader's analysis of the density", "program": "our DFT code", "known_error": "In our tests on over 100 crystals, our DFT code's and VASP's mean charges of an element differed by 0.01 e in the median, and by about 0.3 e at most, in perchlorates, where our DFT code's match a calculation with all the electrons."}, "notes": ["A Bader charge is not an oxidation state: in a salt it's usually smaller, and in an alloy it also counts how the atoms share the space.", "Our own script averages the atoms' charges, and gives any maximum of the density on a bond between two like atoms of a non-metal or metalloid to those atoms.", "The values leave out spin–orbit coupling.", "The remaining notes are on the crystal's structure and ground state.", "In our tests on oxides, the gap in r²SCAN with a U missed measured ones by 0.5 eV on average, and was about as often too wide as too narrow.", "r²SCAN+U can choose the wrong magnetic order, or give one to a crystal that really has none."], "caution": "The crystal's structure or ground state is in some doubt; see the notes after the results.", "values": {"mean_charges_e": {"Sr": 1.64, "Fe": 1.52, "W": 3.16, "O": -1.33}, "mean_basin_volumes_Å3": {"Sr": 15.8, "Fe": 9.1, "W": 8.4, "O": 13.0}}, "structure": {"cell": {"a": 5.7, "b": 5.678, "c": 9.703, "beta": 126.09}, "sites": [["Sr", "4e", 0.2531, 0.0238, 0.749], ["Fe", "2a", 0, 0, 0], ["W", "2d", 0.5, 0, 0.5], ["O", "4e", 0.198, 0.0064, 0.258], ["O", "4e", 0.2725, 0.7108, 0.0318], ["O", "4e", 0.3222, 0.2376, 0.0304]], "relaxed_in": "r²SCAN+U (U = 2.5 eV on Fe and 3 eV on W)", "starting_structure": "a measured one from the Crystallography Open Database"}, "ground_state": {"method": "r²SCAN+U", "program": "our DFT code", "energy_above_hull_meV_per_atom": 0, "magnetic_order": "antiferromagnetic"}, "notes_on_the_results": {"notes": ["The remaining notes are on the crystal's structure and ground state.", "The lowest calculated mixture of competing phases rests on the fitted energy of Fe, with which that metal's compounds are usually off by 0.1 eV for each of its atoms, and seldom by over 0.3. Alloys and other metal-rich compounds of Fe are left out in r²SCAN+U, and one of them might lower the mixture."]}, "run_times": {"this_property": ["Our DFT code, r²SCAN+U single point with Bader charges (40 atoms, 80 k-points, spin-polarised): 56 s on 16 vCPUs (AMD EPYC)."]}}